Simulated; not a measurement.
{"formula": "Ti12In3Bi", "space_group": "Pmmm", "property": "magnetic ground state among collinear orders", "method": {"name": "r²SCAN", "program": "dft", "known_error": "On metals with no moment on V to Ni or in an f shell in our tests, it told rightly whether a magnet has a net moment or is an antiferromagnet in 4 of 7, gave moments to 7 of 18 that have no magnetic order, and made weak magnets' moments several times too large. Its competing phases and elements may have used any of our builds. Put on one zero, their energies agreed within 0.13 meV per atom in nine of ten, but about one magnetic run in fifty ended in another state."}, "notes": ["The moments are spins alone, and a site's is that within a sphere whose radius is about 0.4 of its atom's shortest bond.", "A label such as Ti1 counts that element's sites, in the structure's order.", "The values with spin–orbit coupling rest on a further run, with no atom moved and the spins started along c. All the others leave it out.", "The polarisation is averaged over about 0.1 eV.", "r²SCAN can give a metal moments that are too large, or that the real one lacks, and can choose the wrong order."], "caution": "Some of these results are doubtful; see the notes after them.", "values": {"magnetic_order": "ferromagnetic", "kind_of_order_is_decided_in_this_method": false, "net_moment_μB_per_formula_unit": 13.54, "magnetisation_T": 0.53, "site_moments_μB": {"Ti1": 0.8, "Ti2": 0.8, "Ti3": 0.81, "Ti4": 0.77, "Ti5": 0.8, "In1": -0.03, "In2": -0.03, "Bi": -0.04}, "spin_polarisation_at_fermi_level_percent": 31, "with_spin_orbit": {"sizes_of_spin_moments_μB": {"Ti": 0.81}, "net_spin_moment_μB_per_formula_unit": 13.74}, "without_it_on_the_same_k_points": {"sizes_of_spin_moments_μB": {"Ti": 0.81}, "net_spin_moment_μB_per_formula_unit": 13.75}, "list_of_orders": [{"order": "parallel spins with another filling of the orbitals", "energy_meV_per_magnetic_atom": -21}, {"order": "spins opposed in all of the Ti3–Ti4 pairs at 2.63 Å, all of the Ti5–Ti5 pairs at 2.63 Å and none of the Ti3–Ti3 pairs at 2.65 Å (0.3 to 0.9 μB on only 2/3 of the Ti)", "energy_meV_per_magnetic_atom": -13.4}, {"order": "spins opposed in none of the Ti2–Ti2 pairs at 2.60 Å, none of the Ti3–Ti4 pairs at 2.63 Å, none of the Ti5–Ti5 pairs at 2.63 Å and all of the Ti3–Ti3 pairs at 2.65 Å (0.8 μB on only 5/6 of the Ti)", "energy_meV_per_magnetic_atom": -11.7}, {"order": "spins opposed in all of the Ti2–Ti2 pairs at 2.60 Å, none of the Ti3–Ti4 pairs at 2.63 Å, none of the Ti5–Ti5 pairs at 2.63 Å and all of the Ti3–Ti3 pairs at 2.65 Å (0.4 to 0.7 μB on Ti)", "energy_meV_per_magnetic_atom": -5.5}, {"order": "parallel spins", "energy_meV_per_magnetic_atom": 0}]}, "structure": {"cell": {"a": 5.296, "b": 5.293, "c": 10.597}, "sites": [["Ti", "2i", 0.2506, 0, 0], ["Ti", "2j", 0.245, 0, 0.5], ["Ti", "2r", 0, 0.5, 0.1252], ["Ti", "2r", 0, 0.5, 0.3729], ["Ti", "4v", 0.5, 0.2483, 0.2461], ["In", "1f", 0.5, 0.5, 0], ["In", "2q", 0, 0, 0.2504], ["Bi", "1h", 0.5, 0.5, 0.5]], "relaxed_in": "r²SCAN", "starting_structure": "a calculated one from the Alexandria database"}, "ground_state": {"method": "r²SCAN", "program": "dft", "energy_above_hull_meV_per_atom": 8}, "notes_on_the_results": {"notes": ["By their coarse meshes of k-points, the list's energies can be several meV off.", "The magnetic order is undecided, since the lowest states are too close to rank with confidence. One of them has opposed spins and no net moment, and the values are for another.", "This is the lowest state found from 54 collinear starts. The list's distances and energies, per Ti, are from rougher runs with fewer k-points, on the structure relaxed from parallel spins. With the two compared states relaxed and with the full k-points, the best other state lies 3.2 meV per Ti higher. The list leaves out further states, from −9.9 up."]}}